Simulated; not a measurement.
{"fragment": "BOCH(CH2N(CH3)2)(CH3)", "formula": "BC5H12NO", "face": "Cu(111)", "about": "Part of a network of reactions for the thermal atomic layer deposition of Cu on itself. The slab was cut from the crystal at rev-vdW-DF2's lattice (a = 3.608 Å), and is 6.2 Å thick, with its lowest 50% of atoms held. In rev-vdW-DF2's tests of this slab with Cl, CO and an adatom, a finer k-mesh than the energies' moved an energy of adsorption by up to 0.02 eV (1.4%), a wider cell (where the site was the same) by 0.03 eV (2.2%), and more held layers by 0.04 eV (3.0%), where the percentages are of those energies' mean size.", "method": "Plane-wave PAW DFT. rev-vdW-DF2 made the structures and vibrations, from starts that learned potentials proposed, and r²SCAN+rVV10, optB88-vdW and RPBE are single points on those structures. optB88-vdW is close kin to rev-vdW-DF2, so their agreement shows little, and RPBE has no dispersion, so it binds large fragments too weakly. A star marks what is adsorbed. Each fragment is alone in its cell on a clean face, where a film that grows is crowded and rough. Energies are electronic, with no zero-point energy unless they say so. The slab is Cu64, with its lowest 32 atoms held, in a cell of 0.90 nm² by 25 Å, with a dipole correction. Its k-mesh is 2×2 shifted for structures and 4×4 shifted for energies, which are extrapolated from a Gaussian smearing of 0.2 eV. Each energy had a search for lower electronic states. rev-vdW-DF2's also tested for a magnet, and the other methods have spin only where it found one. Free molecules and solids were relaxed in rev-vdW-DF2 too, in cells and meshes of their own, and each method has one cutoff for them and the slab. Atoms count as bonded within 1.22 times the sum of their covalent radii plus 0.1 Å, and hollows of different stacking aren't told apart. Wavenumbers are with the slab held still, so by the reduced mass the stretch of a bond to one of its atoms is too low, by up to about half where that atom is much the lighter.", "search": "The learned potential PET-MAD relaxed 112 starts, which were made by docking it at random sites. It then tried 96 changes to the lowest. Another learned potential relaxed 144 more starts. DFT relaxed 4 of the proposed structures.", "known_errors": ["Against 9 binding energies of H, O and small molecules on Ru, Rh and Ir, derived from measurements, the mean absolute error was 0.33 eV (29% of the mean size) in rev-vdW-DF2, 0.49 (43%) in r²SCAN+rVV10, 0.33 (29%) in optB88-vdW and 0.29 (25%) in RPBE. In rev-vdW-DF2, all of them were too strong. RPBE's error is mostly that of NH₃ and two alkanes, which it binds too weakly or not at all. In rev-vdW-DF2, 7 differences between them of over 0.2 eV (0.61 on average) were 25% off, and 100% had the right sign. So rev-vdW-DF2 missed our pass mark (0.2 eV and 25%, with differences under 50% off and 85% right in sign). Trends between faces are barely tested. No measured case had a halogen, a precursor or a large ligand, or was on Mo or a compound.", "A random 75 early fragments were searched again, about three times as hard and from another seed. In rev-vdW-DF2 that found a state over 0.1 eV lower (3% of a mean formation energy) in 6 of them, by at most 0.8 eV. The larger ones among them had had about 50 to 65 starts on PET-MAD, where later ones have 112."], "first_starts_that_became_something_else_on_PET-MAD": {"cyclo[BN(CH3)2CH2CH(CH3)O]*": 3}, "formation_energy_eV": {"reaction": "BH3(g) + H2O(g) + 5 CH4(g) + NH3(g) → BOCH(CH2N(CH3)2)(CH3)* + 8 H2(g)", "rev-vdW-DF2": 2.48, "r²SCAN+rVV10": 2.75, "optB88-vdW": 2.39, "RPBE": 5.11, "range": "2.72 eV, 85% of their mean size (0.36 eV without RPBE)", "signs": "agree"}, "in_rev-vdW-DF2": {"bonded": "B to 3 Cu", "bonds_to_the_slab_Å": {"B1–Cu(s)": [2.04, 2.06, 2.07]}, "own_bonds_Å": {"B1–O2": 1.33, "O2–C3": 1.47, "C3–C5": 1.51, "C3–C9": 1.54, "C9–N12": 1.48, "N12–C13": 1.47, "N12–C17": 1.47}, "bader_charge_e": 0.07, "bader_charges_e": {"B1": 0.82, "O2": -1.33, "C3": 0.43, "C5": 0.04, "C9": 0.3, "N12": -0.93, "C13": 0.29, "C17": 0.3}, "work_function_eV": {"clean": 5.02, "with_it": 3.69}, "d_band_centre_of_the_bonded_atoms_when_clean_eV": -2.44, "largest_move_of_a_slab_atom_Å": 0.25, "wavenumbers_cm-1": "48 63 74 101 121 138 178 218 232 265 279 301 318 339 368 389 415 466 477 522 806 826 894 910 994 1010 1018 1075 1091 1114 1150 1157 1221 1258 1296 1302 1348 1358 1367 1384 1406 1415 1424 1429 1434 1442 1444 1448 2846 2859 2866 2874 2951 2958 2966 2978 2997 3018 3022 3031", "poses_and_their_eV_above_it_on_the_structures_mesh": [["B to 3 Cu", 0.0], ["B to 3 Cu", 0.04], ["B to 3 Cu", 0.05]], "structure_Å": "B1 0.00 0.00 1.44; O2 -0.02 -0.30 2.74; C3 -0.20 -1.69 3.17; H4 -0.78 -2.20 2.38; C5 -1.00 -1.65 4.46; H6 -0.45 -1.09 5.23; H7 -1.17 -2.67 4.83; H8 -1.97 -1.17 4.29; C9 1.18 -2.36 3.29; H10 1.93 -1.70 2.83; H11 1.44 -2.46 4.36; N12 1.29 -3.68 2.64; C13 2.62 -4.22 2.98; H14 2.73 -4.33 4.08; H15 2.75 -5.21 2.52; H16 3.41 -3.55 2.61; C17 0.27 -4.62 3.15; H18 0.43 -5.60 2.69; H19 0.34 -4.72 4.25; H20 -0.74 -4.28 2.87; Cu(s) 1.23 0.85 0.06; Cu(s) -0.05 -1.40 -0.07; Cu(s) -1.31 0.83 0.07"}, "run_times": ["a search for a fragment's poses with the learned potential PET-MAD (84 atoms): 690 s on 16 vCPUs (Intel Xeon).", "relaxations with a learned potential, and not DFT (84 atoms): 37 s on one shared H100.", "rev-vdW-DF2 relaxation of a slab, 5 runs (64 to 84 atoms): 33 to 337 s each on 16 vCPUs (AMD EPYC, Intel Xeon).", "rev-vdW-DF2 single point on a slab, with a search for lower electronic states, 3 runs (64 to 84 atoms): 22 to 574 s each on 16 vCPUs (AMD EPYC).", "r²SCAN+rVV10 single point on a slab, with a search for lower electronic states, 2 runs (64 to 84 atoms): 210 to 250 s each on 16 vCPUs (AMD EPYC).", "optB88-vdW single point on a slab, with a search for lower electronic states, 2 runs (64 to 84 atoms): 73 to 149 s each on 16 vCPUs (Intel Xeon).", "RPBE single point on a slab, with a search for lower electronic states, 2 runs (64 to 84 atoms): 50 to 103 s each on 16 vCPUs (AMD EPYC, Intel Xeon).", "rev-vdW-DF2 force constants of an adsorbate by finite differences in the DFT code, 4 runs (84 atoms): 563 to 1,378 s each on 16 vCPUs (Intel Xeon)."]}